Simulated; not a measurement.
{"formula": "Ca2MgZn2", "space_group": "Cmmm", "property": "Bader charges", "method": {"name": "r²SCAN, with Bader's analysis of the density", "program": "our DFT code", "known_error": "In our tests on over 100 crystals, our DFT code's and VASP's mean charges of an element differed by 0.01 e in the median, and by about 0.3 e at most, in perchlorates, where our DFT code's match a calculation with all the electrons."}, "notes": ["A Bader charge is not an oxidation state: in a salt it's usually smaller, and in an alloy it also counts how the atoms share the space.", "Our own script averages the atoms' charges, and gives any maximum of the density on a bond between two like atoms of a non-metal or metalloid to those atoms.", "Electrons between the atoms, as in an electride, count as an atom's unless the density has a maximum there."], "values": {"mean_charges_e": {"Ca": 1.31, "Mg": -0.05, "Zn": -1.28}, "mean_basin_volumes_Å3": {"Ca": 16.3, "Mg": 30.8, "Zn": 32.0}}, "structure": {"cell": {"a": 4.302, "b": 14.743, "c": 4.016}, "sites": [["Ca", "4i", 0, 0.1318, 0], ["Mg", "2c", 0.5, 0, 0.5], ["Zn", "4j", 0, 0.2987, 0.5]], "relaxed_in": "r²SCAN", "starting_structure": "a calculated one from the Alexandria database"}, "ground_state": {"method": "r²SCAN", "program": "our DFT code", "energy_above_hull_meV_per_atom": 22, "magnetic_order": "none"}, "notes_on_the_results": {"notes": ["The remaining notes are on the crystal's structure and ground state.", "Another structure of this formula, one from Alexandria in space group Immm, lies 10 meV per atom below the crystal."]}, "run_times": {"this_property": ["Our DFT code, r²SCAN single point with Bader charges (5 atoms, 672 k-points): 18 s on 4 vCPUs (AMD EPYC)."]}}